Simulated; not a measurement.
{"formula": "Ni2ZnGa4", "space_group": "R-3m", "property": "plasma frequency and Fermi velocity", "method": {"name": "r²SCAN", "program": "The DFT code and BoltzTraP2 26.3.1", "known_error": "In our tests on 28 metals, its plasma frequencies missed the measured ones by 13% in the median and were mostly too high, most of all in the magnets Fe and FeSn, at 1.7 and 2.6 times the measured."}, "notes": ["BoltzTraP2 interpolated the bands from 540 irreducible k-points. The sums over the Fermi surface are at 300 K, without spin–orbit coupling. The plasma frequency is Drude's, unscreened. All electrons are taken to have one mean free path λ, which isn't calculated. Correlations that make electrons heavier are left out."], "values": {"plasma_frequency_eV": 6.5, "rms_fermi_velocity_1e5_m_per_s": 7.75, "resistivity_times_mean_free_path_1e-16_ohm_m2": 9.8, "lowest_plasma_frequency_eV": 4.27, "highest_plasma_frequency_eV": 7.36, "resistivity_times_mean_free_path_along_best_axis_1e-16_ohm_m2": 7.88, "resistivity_times_mean_free_path_along_worst_axis_1e-16_ohm_m2": 19.2}, "structure": {"cell": {"a": 3.9, "c": 24.751}, "sites": [["Ni", "6c", 0, 0, 0.0971], ["Zn", "3a", 0, 0, 0], ["Ga", "6c", 0, 0, 0.1966], ["Ga", "6c", 0, 0, 0.3984]], "relaxed_in": "r²SCAN", "starting_structure": "a calculated one from the Alexandria database"}, "ground_state": {"method": "r²SCAN", "program": "dft", "energy_above_hull_meV_per_atom": 93, "magnetic_order": "none"}, "notes_on_the_results": {"notes": ["The plasma frequency is 7.36 eV in the ab plane and 4.27 along c, with a root mean square of 6.50. On their own k-mesh, these sums have 0.42 states per eV and atom at the Fermi level.", "The resistivity times λ is 7.88 × 10⁻¹⁶ Ω m² in the ab plane and 19.2 along c, with a harmonic mean of 9.80."]}, "run_times": {"this_property": ["r²SCAN single point with band energies (7 atoms, 400 k-points, bands at 80 k-points): 12 s on 4 vCPUs (AMD EPYC).", "r²SCAN single point with band energies, 4 runs (7 atoms, 400 k-points): from 9 s to 10 s (both of those: bands at 320 k-points) on 16 vCPUs (AMD EPYC), summing to 38 s.", "BoltzTraP2, band interpolation and Boltzmann transport, 3 runs (7 atoms, 6 bands): from 11 s (540 irreducible k-points) to 13 s (264 irreducible k-points) on 4 vCPUs (AMD EPYC), summing to 36 s.", "Together these used 13 vCPU-minutes."]}}